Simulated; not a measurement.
{"formula": "C12H16N4NiO4S", "space_group": "C2/c", "property": "relaxed structure and formation energy", "method": {"name": "r²SCAN+rVV10", "program": "dft", "known_error": "On molecular and organic crystals with hydrogen in our tests, none with a Hubbard U, it put 14 formation energies 0.1 eV per atom below their measured enthalpies, and made volumes 5% too small, on average. Its competing phases and elements may have used one too. Put on one zero, their energies agreed within 0.13 meV per atom in nine of ten, but about one magnetic run in fifty ended in another state."}, "notes": ["The hull is built from a list of measured and predicted phases of these elements, in the same method. Most of those were relaxed by a learned potential and then loosely by DFT, which in a few left the potential's cell as it was.", "In our tests the cohesive energies of 22 transition metals missed by 0.4 eV per atom on average, and a compound carries its elements' errors in proportion.", "The formation energy leaves out zero-point energy, which matters with so much hydrogen, and in our tests those of compounds rich in N–H bonds lay 0.06 to 0.19 eV per atom below their measured enthalpies.", "An organic compound can lie far above the hull and still keep, since its bonds change only over high barriers.", "The groups are judged by their atoms' distances, and leave out bonds to metals.", "A label such as N1 counts that element's sites, in the structure's order.", "The formation energy is relative to N₂ molecules, H₂ molecules, ferromagnetic fcc Ni, graphite, O₂ molecules and orthorhombic S₈.", "Our list of phases has no other structure of this formula, so none was compared.", "Without a U, the gap in r²SCAN+rVV10 of a compound with moments on an open d shell can be several times too narrow.", "r²SCAN+rVV10 can choose the wrong magnetic order, or give one to a crystal that really has none."], "caution": "Some of these results are doubtful; see the notes after them.", "structure": {"cell": {"a": 24.624, "b": 6.065, "c": 10.43, "beta": 114.48}, "sites": [["N", "8f", 0.0642, 0.2459, 0.0106], ["N", "8f", 0.0745, 0.0987, 0.6772], ["H", "8f", 0.0584, 0.3401, 0.925], ["H", "8f", 0.0613, 0.347, 0.0866], ["H", "8f", 0.0719, 0.2596, 0.7026], ["H", "8f", 0.0752, 0.0047, 0.7592], ["H", "8f", 0.1587, 0.3144, 0.9464], ["H", "8f", 0.1752, 0.3441, 0.7412], ["H", "8f", 0.2449, 0.0591, 0.0066], ["H", "8f", 0.2537, 0.2685, 0.6572], ["Ni", "4a", 0, 0, 0], ["C", "8f", 0.1193, 0.1279, 0.0592], ["C", "8f", 0.1244, 0.056, 0.6444], ["C", "8f", 0.1634, 0.1711, 0.0125], ["C", "8f", 0.1725, 0.1978, 0.6791], ["C", "8f", 0.2115, 0.0277, 0.0467], ["C", "8f", 0.2163, 0.1565, 0.63], ["O", "8f", 0.0309, 0.1867, 0.3762], ["O", "8f", 0.0457, 0.4661, 0.2317], ["S", "4e", 0, 0.3275, 0.25]], "relaxed_in": "r²SCAN+rVV10", "before_relaxation": {"source": "a measured one from the Crystallography Open Database", "space_group": "C2/c", "cell": {"a": 25.15, "b": 6.085, "c": 10.639, "beta": 113.82}, "sites": [["N", "8f", 0.0641, 0.253, 0.0121], ["N", "8f", 0.0731, 0.127, 0.6747], ["H", "8f", 0.056, 0.3063, 0.9307], ["H", "8f", 0.0684, 0.3427, 0.0791], ["H", "8f", 0.07, 0.2686, 0.6785], ["H", "8f", 0.0776, 0.05, 0.7474], ["H", "8f", 0.1571, 0.2967, 0.9596], ["H", "8f", 0.1718, 0.3318, 0.7283], ["H", "8f", 0.2388, 0.0665, 0.0211], ["H", "8f", 0.2461, 0.248, 0.6553], ["Ni", "4a", 0, 0, 0], ["C", "8f", 0.1148, 0.112, 0.0514], ["C", "8f", 0.1191, 0.074, 0.6308], ["C", "8f", 0.1597, 0.166, 0.0125], ["C", "8f", 0.1684, 0.206, 0.6714], ["C", "8f", 0.2082, 0.031, 0.05], ["C", "8f", 0.2126, 0.155, 0.6295], ["O", "8f", 0.0279, 0.185, 0.369], ["O", "8f", 0.0423, 0.457, 0.2307], ["S", "4e", 0, 0.322, 0.25]]}}, "values": {"formation_energy_eV_per_atom": -0.332, "energy_above_hull_meV_per_atom": 155, "cohesive_energy_eV_per_atom": 4.76, "band_gap_eV": 2.91, "gap_is_direct": false, "least_direct_gap_eV": 3.25, "density_g_per_cm3": 1.74, "volume_Å3_per_atom": 9.33, "magnetic_order": "ferromagnetic", "kind_of_order_is_decided_in_this_method": false, "net_moment_μB_per_formula_unit": 2.0, "covalent_groups_of_non_metals_per_formula_unit": {"C6H8N2": 2, "SO4": 1}, "dimensions_of_bonding": 1, "is_polar": false, "nearest_neighbours_Å": {"N–H": 1.02, "H–C": 1.08, "C–C": 1.39, "O–S": 1.48, "N–Ni": 2.08}, "neighbours": {"N1 and N2": "2 H at 1.02 to 1.03 Å (107 to 108° apart), 1 C at 1.43 Å and 1 Ni at 2.08 to 2.14 Å (C–N–Ni 104 to 105°)", "H1": "1 N at 1.02 Å, facing 1 O at 2.24 Å (N–H···O 178°)", "H2 and H3": "1 N at 1.02 to 1.03 Å, facing 1 O at 1.86 Å (N–H···O 165°)", "H4": "1 N at 1.02 Å, facing 1 O at 2.27 Å (N–H···O 153°)", "H5, H6, H7 and H8": "1 C at 1.08 to 1.09 Å", "Ni": "4 N (2 at 2.08 and 2 at 2.14 Å) and 2 O at 2.08 Å [NiN₄O₂ octahedron, angles 78 to 102°]", "C1 and C2": "2 C at 1.39 to 1.40 Å and 1 N at 1.43 Å", "C3, C4, C5 and C6": "1 H at 1.08 to 1.09 Å and 2 C at 1.39 Å (C–C–C 120°)", "O1": "1 S at 1.49 Å and 1 Ni at 2.08 Å (S–O–Ni 133°)", "O2": "1 S at 1.48 Å", "S": "4 O (2 at 1.48 and 2 at 1.49 Å)"}, "lowest_mixture_of_other_formulas": [{"formula": "NH3·H2O", "space_group": "Pbca", "share_of_atoms": 0.368, "formation_energy_eV_per_atom": -0.675}, {"formula": "NH4CH2O2N", "space_group": "Ibam", "share_of_atoms": 0.289, "formation_energy_eV_per_atom": -0.731, "structure_is_from": "the Materials Project"}, {"formula": "C", "share_of_atoms": 0.289}, {"formula": "NiS", "space_group": "P6_3/mmc", "share_of_atoms": 0.053, "formation_energy_eV_per_atom": -0.506}], "energy_above_that_mixture_meV_per_atom": 155}, "measured": ["Measured at 293 K: a = 25.150 Å, b = 6.085 Å, c = 10.639 Å and β = 113.82° (New Journal of Chemistry, 2022; COD 1567141). The relaxed volume is 4.8% smaller. In the measured cell, the relaxed fractional coordinates put every atom but H within 0.19 Å of its measured place, and every H within 0.32 Å. A measured place of H is often rough, above all where it was found with X-rays, which hardly see H and put it too near the atom that it is bonded to. One S atom's 4 nearest O in the measured crystal lie at a mean of 1.43 Å, and in the relaxed one the same atoms lie at a mean of 1.48 Å. Either the calculation or the measurement may be at fault, since published coordinates are often much less sure than the cell."], "notes_on_the_results": {"notes": ["DFT reaches this structure both by itself and after a learned potential has taken the relaxation's first steps. No distortion of lower symmetry was looked for, except any that an order of spins or orbitals brings, so the crystal may be unstable against one.", "The lowest orders that were compared lie within 1 meV per magnetic atom of each other, so in this method the crystal would order only below about 10 K, if at all, unless other pairs of spins couple more strongly.", "Through its 4 N and 2 O, Ni shares corners with 2 S. Through its 4 O, S shares corners with 2 Ni. That count leaves out C.", "The strongest bonds, judged by their lengths, form chains, and the shortest contact between those is H–O at 1.86 Å. Between atoms other than H it is N–O at 2.85 Å.", "The magnetic order is undecided, since the lowest states are too close to rank with confidence.", "The gap depends on the order: in r²SCAN+rVV10 and on the same k-points, another state, with opposed spins and no net moment, has a gap that is 0.12 eV wider.", "The band gap runs from the top of the valence bands at Γ in the majority spin to the bottom of the conduction bands at Γ in the other. The least direct gap within one spin lies at Γ."]}, "run_times": {"relaxation_and_ground_state": ["The learned potential PET-OMat, first guess at the structure, which DFT may not use (76 atoms): 22 s on 4 vCPUs (Intel Xeon).", "r²SCAN+rVV10 single point, 14 runs: from 10 s (76 atoms, 15 k-points, light settings) to 40 s (152 atoms, 18 k-points, spin-polarised, light settings) on 16 vCPUs (AMD EPYC), summing to 5.3 min.", "r²SCAN+rVV10 relaxation, 5 runs (76 atoms, spin-polarised): from 19 s (15 k-points, 2 steps) to 61 s (60 k-points, 2 steps) on 16 vCPUs (AMD EPYC), summing to 3.9 min.", "r²SCAN+rVV10 single point with band energies, 2 runs (76 atoms, 60 k-points, spin-polarised): 39 s (bands at 5 k-points) and 72 s (bands at 44 k-points) on 16 vCPUs (AMD EPYC).", "Together these used 3.0 vCPU-hours."]}}